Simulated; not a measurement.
{"formula": "LaY3Cr4O12", "space_group": "Pm", "property": "relaxed structure and formation energy", "method": {"name": "r²SCAN+U (U = 1 eV on Cr)", "program": "dft", "known_error": "On oxides and halides with a U in our tests, it missed measured formation enthalpies by 0.03 eV per atom and volumes by 1% on average. Its competing phases and elements may have used any of our builds. Put on one zero, their energies agreed within 0.13 meV per atom in nine of ten, but about one magnetic run in fifty ended in another state."}, "notes": ["A learned potential took the relaxation's first steps, and DFT finished it. No distortion of lower symmetry was looked for, except any that an order of spins or orbitals brings, so the crystal may be unstable against one.", "The hull is built from a list of measured and predicted phases of these elements, in the same method. Most of those were relaxed by a learned potential and then loosely by DFT, which in a few left the potential's cell as it was.", "The energies of the metals with a U, and of O₂, F₂ and Cl₂, each have a shift that is fitted to measured formation enthalpies.", "A label such as Y1 counts that element's sites, in the structure's order.", "The formation energy is relative to double hcp La, hcp Y (ferromagnetic in r²SCAN, unlike the real metal; the moments lower that metal by about 40 meV per Y atom), Cr's fitted energy and O₂'s fitted energy.", "Our list of phases has no other structure of this formula, so none was compared.", "In our tests on oxides, the gap in r²SCAN with a U missed measured ones by 0.5 eV on average, and was about as often too wide as too narrow.", "r²SCAN+U can choose the wrong magnetic order, or give one to a crystal that really has none."], "values": {"formation_energy_eV_per_atom": -3.207, "energy_above_hull_meV_per_atom": 13, "band_gap_eV": 2.96, "gap_is_direct": false, "least_direct_gap_eV": 2.98, "density_g_per_cm3": 5.97, "volume_Å3_per_atom": 11.2, "magnetic_order": "antiferromagnetic", "kind_of_order_is_decided_in_this_method": true, "net_moment_μB_per_formula_unit": 0.0, "dimensions_of_bonding": 3, "is_polar": true, "nearest_neighbours_Å": {"Cr–O": 1.96, "Y–O": 2.24, "La–O": 2.36}, "neighbours": {"La": "8 O at 2.36 to 2.72 Å [1 more O at 3.03 Å]", "Y1 and Y2": "8 O at 2.24 to 2.73 Å [1 more O at 3.14 to 3.17 Å]", "Y3": "8 O at 2.26 to 2.63 Å [1 more O at 3.19 Å]", "Cr1 and Cr2": "6 O at 1.96 to 2.01 Å [CrO₆ octahedron, angles 86 to 95°]", "O1 and O2": "2 Cr at 1.99 to 2.01 Å (148 to 154° apart), 1 Y at 2.24 to 2.29 Å and 1 La at 2.36 to 2.49 Å", "O3 and O4": "2 Cr at 1.96 to 1.97 Å (145 to 146° apart) and 2 Y at 2.25 to 2.32 Å", "O5": "2 Cr at 1.97 Å (152° apart), 1 La at 2.37 Å and 2 Y at 2.52 and 2.63 Å", "O6": "2 Cr at 1.99 and 2.00 Å (146° apart), 2 Y at 2.28 and 2.63 Å and 1 La at 2.63 Å", "O7": "2 Cr at 2.00 Å (149° apart) and 3 Y (1 at 2.30, 1 at 2.46 and 1 at 2.73 Å)", "O8": "2 Cr at 2.00 Å (148° apart), 2 Y at 2.30 and 2.49 Å and 1 La at 2.72 Å"}, "shortest_distances_of_other_pairs_Å": {"Y–Cr": 3.05, "La–Cr": 3.15, "La–Y": 3.69, "Y–Y": 3.7, "Cr–Cr": 3.75}, "lowest_mixture_of_other_formulas": [{"formula": "YCrO3", "space_group": "Pnma", "share_of_atoms": 0.75, "formation_energy_eV_per_atom": -3.226, "structure_is_from": "the Materials Project"}, {"formula": "LaCrO3", "space_group": "Pnma", "share_of_atoms": 0.25, "formation_energy_eV_per_atom": -3.199, "structure_is_from": "the Materials Project"}], "energy_above_that_mixture_meV_per_atom": 13}, "structure": {"cell": {"a": 5.317, "b": 7.621, "c": 5.53, "beta": 90.06}, "sites": [["La", "1a", 0.0008, 0, -0.0003], ["Y", "1a", 0.4741, 0, 0.5125], ["Y", "1b", 0.5067, 0.5, 0.3907], ["Y", "1b", 0.9749, 0.5, 0.8854], ["Cr", "2c", 0.4898, 0.2542, 0.9523], ["Cr", "2c", 0.9928, 0.2534, 0.4504], ["O", "1a", 0.5647, 0, 0.9167], ["O", "1a", 0.8883, 0, 0.4368], ["O", "1b", 0.0952, 0.5, 0.4832], ["O", "1b", 0.3853, 0.5, 0.9903], ["O", "2c", 0.1961, 0.209, 0.7428], ["O", "2c", 0.3006, 0.2021, 0.2573], ["O", "2c", 0.6933, 0.3063, 0.6559], ["O", "2c", 0.7929, 0.3066, 0.1527]], "relaxed_in": "r²SCAN+U (U = 1 eV on Cr)", "before_relaxation": {"source": "a guess, made by putting other elements into another crystal's structure, and relaxing or resizing it with learned potentials", "space_group": "Pm", "cell": {"a": 5.326, "b": 7.626, "c": 5.525, "beta": 90.06}, "sites": [["La", "1a", 0, 0, 0], ["Y", "1a", 0.4736, 0, 0.5124], ["Y", "1b", 0.5071, 0.5, 0.391], ["Y", "1b", 0.9745, 0.5, 0.8859], ["Cr", "2c", 0.4896, 0.2544, 0.9523], ["Cr", "2c", 0.9929, 0.2535, 0.4504], ["O", "1a", 0.5667, 0, 0.9155], ["O", "1a", 0.8872, 0, 0.4365], ["O", "1b", 0.0962, 0.5, 0.4847], ["O", "1b", 0.3843, 0.5, 0.9915], ["O", "2c", 0.1958, 0.208, 0.7434], ["O", "2c", 0.3007, 0.2017, 0.2574], ["O", "2c", 0.6933, 0.3071, 0.6559], ["O", "2c", 0.7932, 0.3069, 0.1526]]}}, "notes_on_the_results": {"notes": ["Through its 8 O, La shares faces with 2 Cr, edges with 4 Y and 4 Cr, and corners with 6 Y and 2 Cr. Through its 8 O, Y1 shares faces with 2 Cr, edges with 2 La, 2 Y and 4 Cr, and corners with 2 La, 4 Y and 2 Cr. Through its 8 O, Y2 shares faces with 2 Cr, edges with 4 Y and 4 Cr, and corners with 4 La, 2 Y and 2 Cr. Through its 8 O, Y3 shares faces with 2 Cr, edges with 2 La, 2 Y and 4 Cr, and corners with 6 Y and 2 Cr. Through its 6 O, Cr1 shares faces with 2 Y, edges with 2 La and 2 Y, and corners with 2 Y and 6 Cr (Cr–O–Cr 145 to 154°). Through its 6 O, Cr2 shares faces with 1 La and 1 Y, edges with 4 Y, and corners with 1 La, 1 Y and 6 Cr (Cr–O–Cr 146 to 152°).", "The relaxed crystal is itself among the listed phases, one built by analogy with a form of LaSm₃Cr₄O₁₂.", "Occupations of the d shells' natural orbitals, out of 1 for each spin, with U = 1 eV on Cr: Cr1, majority 0.98 × 3, 0.30 × 2 and minority 0.24 × 2, 0.11, 0.10, 0.09; Cr2, majority 0.98 × 3, 0.30 × 2 and minority 0.24 × 2, 0.11, 0.10 × 2.", "The band gap is indirect, from the zone-boundary point k = (0.5, 0, −0.5) to Γ. The least direct gap lies at the zone-boundary point k = (0.5, 0, −0.5). Here k is in the reciprocal axes of the conventional cell."]}, "run_times": {"relaxation_and_ground_state": ["The learned potential PET-OMat, first guess at the structure, which DFT may not use (20 atoms): 10 s on 4 vCPUs (AMD EPYC).", "r²SCAN+U single point, 9 runs (20 atoms): from 19 s (36 k-points, light settings) to 35 s (48 k-points, spin-polarised, light settings) on 4 vCPUs (AMD EPYC), summing to 4.0 min.", "r²SCAN+U single point, 34 runs (spin-polarised): from 9 s (20 atoms, 36 k-points, light settings) to 51 s (20 atoms, 180 k-points) on 16 vCPUs (AMD EPYC), summing to 12 min.", "r²SCAN+U relaxation, 2 runs (20 atoms, 36 k-points, spin-polarised, 5 steps): 21 to 22 s each on 16 vCPUs (AMD EPYC).", "r²SCAN+U single point with band energies, 4 runs (20 atoms, 180 k-points, spin-polarised): from 49 s (bands at 77 k-points) to 77 s (bands at 152 k-points) on 16 vCPUs (AMD EPYC), summing to 3.8 min.", "Together these used 4.8 vCPU-hours."]}}